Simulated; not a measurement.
{"formula": "Cu2CdGeS4", "space_group": "Pmn2_1", "property": "point defect", "of": {"defect": "Mg on Cu's site"}, "method": {"name": "r²SCAN supercell at one k-point, searched from several starting structures in PBEsol, corrected for its size, and set against HSE06's band edges", "program": "VASP 6.6.1, with our DFT code for the band edges and the permittivity, and pydefect 0.10.1 for the correction", "known_error": "Twenty donors' levels were 0.15 eV from measured ones on average, but the seven deeper than 0.1 eV were 0.4 off and the worst 1.4; formation energies were 0.5 eV off for Schottky and Frenkel pairs, nearly all in halides, and a like calculation of neutral oxygen vacancies was 0.8 eV off."}, "notes": ["Charges from +1 to −1 were calculated, in a supercell of 64 atoms whose images lie 11.9 Å apart. There, at one mean-value k-point, away from Γ, VASP relaxed eight defect structures with PBEsol, and then, with r²SCAN, the best at each charge that the defect held. A relaxation stops, often at its first step in the second functional, once it is predicted to gain under 4 meV more in the first or 8 meV in the second, and that gain is counted. One that runs out of steps may have up to 50 meV left. The size correction (after Kumagai and Oba) uses a static permittivity of 9.8 to 10.7 by axis.", "A DX centre isn't ruled out, since the search has missed that deep state of charge −1 in other such donors. Only the nearest neighbours are listed, so longer bonds may be left out.", "The remaining notes are on the crystal's structure and ground state.", "r²SCAN puts Cu's and Ag's filled d levels too high, so such a compound's gap is typically 0.6 to 1.1 eV too narrow, and can close."], "structure": {"cell": {"a": 7.698, "b": 6.536, "c": 6.293}, "sites": [["Cu", "4b", 0.2494, 0.172, 0], ["Cd", "2a", 0, 0.3423, 0.498], ["Ge", "2a", 0, 0.6776, 0.9958], ["S", "2a", 0, 0.3451, 0.9027], ["S", "2a", 0, 0.7047, 0.3523], ["S", "4b", 0.2304, 0.8449, 0.863]], "relaxed_in": "r²SCAN", "starting_structure": "a measured one from the Crystallography Open Database"}, "values": {"host_band_gap_eV": 1.67, "stable_charges": [1, 0], "transition_levels": [{"charges": "+1/0", "above_valence_band_eV": 1.65, "below_conduction_band_eV": 0.02, "kind": "shallow donor"}], "formation_energy_with_fermi_level_at_valence_band_top_eV": {"+1": -0.2, "0": 1.45}, "formation_energy_with_fermi_level_in_mid_gap_eV": 0.64, "growth_for_these_energies": {"favours_the_defect": "most", "chemical_potentials_from_elements_at_0_K_eV": {"Mg": -2.62, "Cu": -0.17}, "in_equilibrium_with": ["elemental Ge", "solid CdS from the Materials Project", "solid MgS from the Materials Project", "solid Mg₂GeS₄ from the Materials Project"]}}, "ground_state": {"method": "r²SCAN", "program": "our DFT code", "energy_above_hull_meV_per_atom": 0, "magnetic_order": "none"}, "notes_on_the_results": {"notes": ["Aligned by the mean electrostatic potential, HSE06's valence-band top lies 0.69 eV below r²SCAN's, and its conduction-band bottom 0.16 eV above r²SCAN's, whose gap is 0.83 eV with the supercell's settings. Unless it is said below, a deep level stays put while those edges move, so its depth changes by that edge's shift.", "The level (+1/0) is shallow: no deeper state of its electron was found by a search that began in PBEsol, and a hydrogen-like model with a calculated band mass of 0.17 free-electron masses binds it by roughly 0.022 eV.", "At a charge of +1, it has 4 S at 2.42 Å, where Cu had 4 S at 2.30 Å.", "With the Fermi level less than 0.20 eV above the valence-band top its energy is below zero, so it would form until it had pushed the Fermi level back."]}, "run_times": {"this_property": ["Our DFT code, r²SCAN single point (16 atoms, 36 k-points): 9 s on 4 vCPUs (AMD EPYC).", "Our DFT code, HSE06 single point (16 atoms, 54 k-points): 75 s on 16 vCPUs (AMD EPYC).", "Our DFT code, r²SCAN single point with band energies (16 atoms, 64 k-points, bands at 4 k-points): 14 s on 4 vCPUs (AMD EPYC).", "Our DFT code, r²SCAN DFPT Γ-point phonons, permittivity and Born charges with their ground state (16 atoms, 72 k-points, 504-point k-mesh for the density and further k-points of its own for the field's response): 3.0 min on 16 vCPUs (AMD EPYC).", "pydefect, finite-size charge corrections, 13 runs: 2 s each on 4 vCPUs, summing to 26 s.", "Its runs, timed or not, include those on the perfect crystal, and any on an element, but not those behind its hull of competing phases."]}}